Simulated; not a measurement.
{"formula": "Eu2SiO4(CO3)", "space_group": "P-1", "property": "magnetic ground state among collinear orders", "method": {"name": "r²SCAN", "program": "dft", "known_error": "On compounds whose moments are Eu's in our tests, it told rightly whether a magnet has a net moment or is an antiferromagnet in 40 of 65, gave a net moment to 25 of the 51 antiferromagnets, and gave moments to all 6 that have no magnetic order. Its competing phases and elements may have used any of our builds. Put on one zero, their energies agreed within 0.13 meV per atom in nine of ten, but about one magnetic run in fifty ended in another state."}, "notes": ["The moments are spins alone, and a site's is that within a sphere whose radius is about 0.4 of its atom's shortest bond.", "A label such as Eu1 counts that element's sites, in the structure's order.", "r²SCAN puts Eu's filled 4f levels too high, which narrows the gap of a compound of divalent Eu or closes it, and its volume can be 5% too small. It also binds trivalent Eu too weakly, by about 0.6 eV for each Eu atom beyond its usual error, in our test against measurement.", "Beside the open 4f shell of trivalent Ce, Eu or Yb, the gap in r²SCAN usually opens at the 4f levels, and was 4 to 8 times too narrow in our tests on five oxides."], "caution": "Some of these results are doubtful; see the notes after them.", "values": {"magnetic_order": "ferromagnetic", "kind_of_order_is_decided_in_this_method": true, "net_moment_μB_per_formula_unit": 12.0, "magnetisation_T": 1.06, "site_moments_μB": {"Eu1": 5.97, "Eu2": 5.99, "O1": -0.05, "O2": -0.03, "O3": -0.05, "O5": -0.04, "O6": -0.04}, "list_of_orders": [{"order": "parallel spins", "energy_meV_per_magnetic_atom": 0}, {"order": "spins opposed in none of the Eu2–Eu2 pairs at 3.56 Å, all of the Eu1–Eu1 pairs at 3.75 Å, none of the Eu1–Eu2 pairs at 3.78 Å and all of the Eu2–Eu2 pairs at 3.91 Å", "energy_meV_per_magnetic_atom": 2.2}, {"order": "spins opposed in all of the Eu2–Eu2 pairs at 3.56 Å, none of the Eu1–Eu1 pairs at 3.75 Å, all of the Eu1–Eu2 pairs at 3.78 Å and none of the Eu2–Eu2 pairs at 3.91 Å", "energy_meV_per_magnetic_atom": 2.5}]}, "structure": {"cell": {"a": 6.561, "b": 6.647, "c": 6.797, "alpha": 94.69, "beta": 116.81, "gamma": 91.89}, "sites": [["Eu", "2i", 0.2264, 0.3503, 0.301], ["Eu", "2i", 0.2478, 0.0905, 0.7953], ["Si", "2i", 0.2436, 0.8487, 0.2651], ["C", "2i", 0.3124, 0.593, 0.7666], ["O", "2i", 0.0044, 0.2604, 0.9193], ["O", "2i", 0.1676, 0.7226, 0.7523], ["O", "2i", 0.1669, 0.0214, 0.4036], ["O", "2i", 0.235, 0.414, 0.6633], ["O", "2i", 0.3875, 0.6798, 0.4185], ["O", "2i", 0.3812, 0.9674, 0.1558], ["O", "2i", 0.4731, 0.3594, 0.1222]], "relaxed_in": "r²SCAN", "starting_structure": "a guess, made by putting other elements into another crystal's structure, and relaxing or resizing it with learned potentials"}, "ground_state": {"method": "r²SCAN", "program": "dft", "energy_above_hull_meV_per_atom": 0}, "notes_on_the_results": {"notes": ["By their coarse meshes of k-points, the list's energies can be several meV off.", "Its Eu has a moment of about 6 μB, which marks it as trivalent, or nearly so. The real trivalent ion has no moment in its ground state, since its orbital moment, which is left out here, cancels its spin. r²SCAN also puts its one empty majority-spin 4f level at or just above the Fermi level, which closes any real gap or makes it far too narrow.", "This is the lowest state found from 35 collinear starts. The list's distances and energies, per Eu, are from rougher runs with fewer k-points, on the structure relaxed from parallel spins. With the full k-points, and relaxed only where that promised a gain, the best other state lies 2.2 meV per Eu higher. The list leaves out further states, from +2.5 up."]}}